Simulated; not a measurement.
{"formula": "CsVF6", "space_group": "R-3m", "property": "Bader charges", "method": {"name": "r²SCAN, with Bader's analysis of the density", "program": "our DFT code", "known_error": "In our tests on over 100 crystals, our DFT code's and VASP's mean charges of an element differed by 0.01 e in the median, and by about 0.3 e at most, in perchlorates, where our DFT code's match a calculation with all the electrons."}, "notes": ["A Bader charge is not an oxidation state: in a salt it's usually smaller, and in an alloy it also counts how the atoms share the space.", "Our own script averages the atoms' charges, and gives any maximum of the density on a bond between two like atoms of a non-metal or metalloid to those atoms.", "The remaining notes are on the crystal's structure and ground state.", "The gap of a halide in r²SCAN is typically 25 to 35% too narrow, by our tests."], "caution": "The crystal's structure or ground state is in some doubt; see the notes after the results.", "values": {"mean_charges_e": {"Cs": 0.97, "V": 2.63, "F": -0.6}, "mean_basin_volumes_Å3": {"Cs": 36.0, "V": 5.7, "F": 16.1}}, "structure": {"cell": {"a": 5.644, "c": 15.357}, "sites": [["Cs", "3a", 0, 0, 0], ["V", "3b", 0, 0, 0.5], ["F", "18h", 0.1488, 0.8512, 0.433]], "relaxed_in": "r²SCAN", "starting_structure": "a calculated one from the Alexandria database"}, "ground_state": {"method": "r²SCAN", "program": "our DFT code", "energy_above_hull_meV_per_atom": 11, "magnetic_order": "none"}, "notes_on_the_results": {"notes": ["The remaining notes are on the crystal's structure and ground state.", "The crystal lies 11 meV per atom above another structure of this formula, one built by analogy with a form of CsNbF₆, in space group R-3."]}, "run_times": {"this_property": ["Our DFT code, r²SCAN single point with Bader charges (8 atoms, 320 k-points): 13 s on 4 vCPUs (Intel Xeon)."]}}